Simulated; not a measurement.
{"formula": "YTe", "space_group": "P6_3/mmc", "property": "relaxed structure and formation energy", "method": {"name": "r²SCAN+rVV10", "program": "dft"}, "notes": ["A learned potential took the relaxation's first steps, and DFT finished it. No distortion of lower symmetry was looked for, except any that an order of spins or orbitals brings, so the crystal may be unstable against one.", "The values with spin–orbit coupling rest on a further run, with no atom moved and the spins started along c. All the others leave it out.", "The hull is built from a list of measured and predicted phases of these elements, in the same method. Most of those were relaxed by a learned potential and then loosely by DFT, which in a few left the potential's cell as it was.", "In our tests the cohesive energies of 22 transition metals missed by 0.4 eV per atom on average, and a compound carries its elements' errors in proportion.", "The states at the Fermi level are averaged over about 0.1 eV.", "The formation energy is relative to hcp Y (ferromagnetic in r²SCAN+rVV10, unlike the real metal; the moments lower that metal by about 40 meV per Y atom) and trigonal Te."], "caution": "Some of these results are doubtful; see the notes after them.", "values": {"formation_energy_eV_per_atom": -1.517, "energy_above_hull_meV_per_atom": 62, "cohesive_energy_eV_per_atom": 4.94, "band_gap_eV": 0.0, "states_at_fermi_level_per_eV_per_atom": 0.25, "unenhanced_sommerfeld_coefficient_mJ_per_K2_per_mol_of_atoms": 0.58, "density_g_per_cm3": 6.14, "volume_Å3_per_atom": 29.28, "magnetic_order": "antiferromagnetic", "kind_of_order_is_decided_in_this_method": true, "net_moment_μB_per_formula_unit": 0.0, "formation_energy_with_spin_orbit_eV_per_atom": -1.508, "band_gap_with_spin_orbit_eV": 0.0, "states_at_fermi_level_with_spin_orbit_per_eV_per_atom": 0.25, "dimensions_of_bonding": 3, "is_polar": false, "nearest_neighbours_Å": {"Y–Te": 3.1}, "neighbours": {"Y": "6 Te at 3.10 Å [YTe₆ trigonal prism]", "Te": "6 Y at 3.10 Å"}, "lowest_mixture_of_other_formulas": [{"formula": "Y5Te6", "space_group": "C2/m", "share_of_atoms": 0.688, "formation_energy_eV_per_atom": -1.663, "structure_is_from": "Alexandria"}, {"formula": "Y3Te2", "space_group": "Pnma", "share_of_atoms": 0.312, "formation_energy_eV_per_atom": -1.281, "structure_is_from": "Alexandria"}], "energy_above_that_mixture_meV_per_atom": 27}, "measured": ["Measured on TeY (Fm-3m): band gap 0 eV (a metal, no gap).", "Measured on YTe (Fm-3m): volume 28.30 Å³/atom (diffraction)."], "structure": {"cell": {"a": 4.135, "c": 7.908}, "sites": [["Y", "2c", "1/3", "2/3", 0.25], ["Te", "2a", 0, 0, 0]], "relaxed_in": "r²SCAN+rVV10", "before_relaxation": {"source": "a calculated one from the Alexandria database", "space_group": "P6_3/mmc", "cell": {"a": 4.2, "c": 7.752}, "sites": [["Y", "2c", "1/3", "2/3", 0.25], ["Te", "2a", 0, 0, 0]]}}, "notes_on_the_results": {"notes": ["Through its 6 Te, Y shares edges with 12 Y, and corners with 6 Y (Y–Te–Y 180°).", "The crystal lies 62 meV per atom above another structure of this formula, one built by analogy with a form of ScTe, in space group P6_3/mmc too but with its atoms arranged differently. That structure has a formation energy of −1.578 eV per atom and 29.0 Å³ per atom, and is listed with 8 atoms in its primitive cell. On its own mesh of k-points, that structure's gap is zero in r²SCAN+rVV10.", "Another structure of this formula, a measured one (COD 9008769) in space group Fm-3m, lies 27 meV per atom below the crystal.", "Only some starts reach its moments, and DFT often gives such a metal moments that the real one lacks, so this one's may not be real.", "Its electrons could fill whole bands, but these overlap the next by at least 0.77 eV."], "on_the_method": {"known_error": "On compounds with a large volume per atom in our tests, it missed measured formation enthalpies by 0.06 eV per atom and volumes by 1.7% on average. Its competing phases and elements may have used any of our builds. Put on one zero, their energies agreed within 0.13 meV per atom in nine of ten, but about one magnetic run in fifty ended in another state."}}, "run_times": {"relaxation_and_ground_state": ["The learned potential PET-MAD, first guess at the structure, which DFT may not use (4 atoms): 13 s on 4 vCPUs (AMD EPYC).", "r²SCAN+rVV10 single point, 9 runs (4 atoms): from 5 s (600 k-points, light settings) to 15 s (405 k-points, spin-polarised, light settings) on 4 vCPUs (Intel Xeon), summing to 87 s.", "r²SCAN+rVV10 single point, 4 runs (8 atoms, spin-polarised, light settings): from 10 s (243 k-points) to 13 s (250 k-points) on 16 vCPUs (Intel Xeon), summing to 46 s.", "r²SCAN+rVV10 relaxation (4 atoms, 405 k-points, 5 steps): 8 s on 4 vCPUs (Intel Xeon).", "r²SCAN+rVV10 relaxation, 3 runs (4 atoms): from 5 s (405 k-points, spin-polarised, 5 steps) to 36 s (2,304 k-points, spin-polarised, 4 steps) on 16 vCPUs, summing to 53 s.", "r²SCAN+rVV10 single point with band energies (4 atoms, 2,304 k-points, bands at 168 k-points, spin-polarised): 17 s on 16 vCPUs (Intel Xeon).", "r²SCAN+rVV10 single point with density of states (4 atoms, 1,568 k-points, spin-polarised): 15 s on 16 vCPUs (Intel Xeon).", "r²SCAN+rVV10+SOC single point with density of states (4 atoms, 1,568 k-points): 37 s on 16 vCPUs (Intel Xeon).", "Together these used 52 vCPU-minutes."]}}